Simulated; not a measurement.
{"material": "amorphous SiO₂/largely crystalline HfO₂ with an oxide layer of 75% Tc and 25% B", "family": "dipole layers between amorphous silica and largely crystalline hafnia", "design": {"dopant": "B", "codopant": "Tc", "share": 75}, "added_cations_1e14_per_cm2": {"B": 1.81, "Tc": 5.44}, "method": "Learned potentials made this structure. NEP89 quenched the two films, and PET-MAD relaxed them, and then, with every mass set to 25 u, melted the middle of the stack at 5000 K, held it at 3200 K for 4.5 ps, cooled it to 1400 K in 9 ps and then to 100 K, and relaxed it. r²SCAN at 500 eV (PAW, Γ point, dipole correction) then relaxed it for up to 12 steps, towards 0.12 eV/Å. Atoms tagged 0 stayed where the potentials put them, and those tagged 2 moved as one body. The undoped stacks' and crystalline oxides' values were calculated beforehand in the DFT code, with the same PAW files. A threshold shift is the vacuum step of a blank, which is the same stack with a layer of HfO₂, less this stack's. In trials with Tc alone, no chain of bonds joined the silica to the hafnia in 8 of 11 cells. The shift of such a cell is that of two separate faces with the oxide between them, and not of a bonded gate stack.", "check_against_measurements": "This method missed its check: for six elements, differences between mean shifts were 0.32 V off, where 0.25 was allowed and predicting no change gives 0.44. That supports a large change's direction, and not its size. The other quantities are unchecked. No measured shift was compared for B. No measured shift was compared for Tc.", "limits": "There is no silicon channel, gate metal or fixed charge, and the layer was put at the interface by hand. The potentials have no explicit long-range electrostatics. PET-MAD's energies favour large dipoles more than r²SCAN's do, so it probably exaggerates differences between layers. The slab's free faces can set its gap. The melt's height is fixed by an assumed volume for each oxide, which the added thickness mostly repeats.", "note": "This is one small glass. Its step scatters from glass to glass by 0.6 to 1.2 V, depending on the layer, so only the mean of many is a prediction. A state's shares are as the DFT code divides it among the atoms, and another division would give other shares.", "zero_of_the_shifts": "The blank only adds HfO₂ to HfO₂, which should shift nothing, yet its vacuum step lies 0.26 ± 0.05 V from that of the stack with no layer, for an unknown cause. So the zero of these shifts is unsure by about that much, and those from the blank were mostly more negative than the measured ones.", "r2SCAN": {"vacuum_step_hafnia_less_silica_eV": -0.479, "slab_gap_eV": 1.233, "highest_filled_state_shares": {"Si": 0.0, "O": 0.92, "Hf": 0.04, "B": 0.02, "Tc": 0.01}, "lowest_empty_state_shares": {"Si": 0.01, "O": 0.51, "Hf": 0.0, "B": 0.01, "Tc": 0.48}, "threshold_shift_V": -0.482, "largest_force_left_eV_per_angstrom": 0.113, "dopants": {"B": {"effective_coordination_number": 2.74, "oxygen_bond_angstrom": 1.363, "share_of_its_oxygens_on_Si": 0.17, "share_of_its_oxygens_on_Hf": 0.67}, "Tc": {"effective_coordination_number": 3.9, "oxygen_bond_angstrom": 1.725, "share_of_its_oxygens_on_Si": 0.12, "share_of_its_oxygens_on_Hf": 0.35}}, "Si_O_Si_bridges": 46, "oxygens_on_one_Si": 4, "O_O_bonds": 0}, "structure_from_the_learned_potentials": {"cell_angstrom": [10.5, 10.5, 31.0], "elements": "Si O Si O O Si Si O Si O O O O Si O Si O O O O Si O Si O O Si Si Si O O O O Si O O Si O O O Si O O O Si O Si O O O O O O O Si Si O O O O O O O Si Si Si O Si O O Si O O Hf Hf Hf Hf Hf O O O Hf Hf O Hf Hf O O O O O O Hf O O O O O O Hf Hf O Hf O O O O O O Hf O O O Hf O Hf O Hf Hf O O O O O Hf O Hf O O O O O Hf Hf O Hf Hf O O O O O O O O O O O O O B Tc O Tc O O O O O O B Tc O O O O Tc O O O O Tc Tc O O O O", "tags": "11110010100100000000010111100001010100101010001010110011000111111111001122212222211122112112121211111212111212122212112122121212122112212111212211111111111111111111111111111111", "positions_angstrom": [[7.255, 4.783, 8.872], [4.909, 2.643, 11.622], [1.175, 1.701, 12.62], [0.993, 0.31, 13.488], [0.617, 8.298, 5.522], [5.634, 7.336, 8.202], [4.917, 4.15, 10.929], [6.863, 6.361, 8.652], [10.101, 9.995, 13.503], [8.092, 10.269, 7.598], [0.619, 5.64, 5.657], [4.986, 8.126, 9.476], [3.835, 1.949, 5.031], [0.667, 4.243, 6.487], [4.625, 6.351, 7.376], [8.202, 0.136, 6.003], [4.425, 3.103, 7.273], [7.179, 9.641, 5.191], [0.771, 4.534, 8.086], [8.822, 2.155, 8.232], [4.677, 1.736, 8.111], [6.073, 4.142, 9.785], [8.435, 2.931, 6.865], [2.697, 9.476, 9.616], [1.502, 3.332, 16.51], [4.02, 6.486, 12.561], [3.974, 1.42, 11.036], [1.352, 7.004, 6.117], [7.817, 1.752, 5.88], [5.42, 7.312, 5.03], [9.778, 3.491, 6.165], [0.336, 8.582, 9.797], [3.579, 0.453, 5.674], [2.037, 6.566, 10.101], [2.006, 3.444, 6.055], [4.008, 8.941, 10.497], [9.753, 10.49, 5.523], [1.272, 7.04, 7.751], [3.847, 7.911, 11.752], [5.799, 8.831, 5.596], [4.546, 10.381, 11.124], [2.869, 7.014, 5.569], [2.508, 1.527, 11.738], [7.788, 0.97, 8.646], [6.238, 1.427, 8.435], [0.658, 9.84, 6.019], [8.682, 4.318, 9.574], [2.009, 0.063, 5.465], [9.969, 6.311, 9.457], [0.725, 9.852, 7.628], [8.242, 0.693, 10.182], [9.518, 9.933, 11.996], [3.978, 0.544, 7.252], [3.627, 3.347, 5.877], [2.168, 5.174, 10.912], [0.443, 0.577, 9.887], [5.976, 8.555, 7.189], [4.214, 4.76, 5.278], [7.401, 4.099, 7.388], [2.594, 5.649, 12.417], [10.164, 8.51, 14.119], [3.822, 1.765, 9.466], [10.254, 4.73, 9.43], [0.8, 7.156, 9.265], [9.687, 0.658, 10.921], [7.458, 7.74, 13.411], [1.158, 9.817, 9.187], [0.763, 4.354, 10.677], [4.566, 9.791, 5.113], [4.319, 6.324, 5.773], [10.24, 1.895, 11.848], [3.418, 4.34, 10.304], [6.877, 4.443, 24.438], [9.464, 2.69, 25.537], [4.214, 9.692, 25.53], [2.718, 8.043, 20.577], [9.466, 9.69, 25.534], [8.318, 0.944, 25.962], [5.468, 6.191, 23.954], [2.746, 6.192, 24.149], [1.63, 4.443, 24.441], [5.401, 6.384, 21.573], [3.598, 3.257, 21.29], [0.054, 2.686, 21.814], [9.464, 6.189, 25.536], [5.508, 4.446, 25.913], [9.214, 9.746, 20.227], [1.282, 4.401, 22.33], [0.258, 7.945, 25.903], [4.152, 7.974, 22.078], [7.073, 6.193, 20.273], [1.631, 7.943, 24.433], [4.121, 0.847, 22.189], [8.316, 4.443, 25.965], [0.9, 4.94, 19.879], [0.257, 4.438, 25.911], [9.242, 4.779, 21.688], [1.482, 9.803, 20.489], [4.264, 7.63, 17.74], [2.69, 0.911, 20.77], [7.534, 9.876, 16.549], [6.88, 7.938, 24.435], [6.698, 2.657, 20.479], [2.743, 2.695, 24.153], [9.348, 7.809, 21.908], [0.197, 9.009, 17.36], [5.498, 7.041, 16.244], [0.219, 2.685, 23.955], [5.346, 2.543, 21.905], [7.998, 6.189, 24.143], [6.655, 7.925, 22.193], [5.465, 2.701, 23.954], [6.881, 0.943, 24.435], [2.743, 9.694, 24.142], [10.497, 9.645, 21.828], [5.507, 0.944, 25.902], [8.019, 0.923, 20.545], [5.296, 9.669, 21.79], [8.317, 7.936, 25.962], [9.423, 0.911, 22.104], [7.993, 2.695, 24.148], [3.067, 7.947, 25.96], [6.212, 4.506, 22.139], [4.214, 2.694, 25.539], [1.438, 7.927, 22.344], [1.628, 0.943, 24.435], [6.699, 9.682, 20.29], [3.067, 0.941, 25.961], [7.874, 3.748, 18.292], [0.216, 9.694, 23.949], [5.508, 7.943, 25.906], [7.987, 8.084, 20.451], [7.843, 4.254, 20.282], [3.067, 4.446, 25.97], [4.216, 6.193, 25.539], [0.18, 6.163, 21.823], [5.466, 9.689, 23.946], [6.669, 0.88, 22.279], [1.396, 1.027, 22.337], [3.246, 4.249, 18.727], [0.223, 6.188, 23.956], [2.651, 0.796, 18.14], [0.257, 0.938, 25.909], [7.99, 9.69, 24.153], [3.052, 1.446, 15.258], [4.477, 6.794, 14.051], [9.086, 0.404, 14.449], [2.362, 7.926, 18.484], [9.178, 7.359, 18.862], [4.396, 6.888, 15.42], [4.346, 0.708, 18.159], [7.853, 1.306, 18.524], [2.472, 4.3, 20.21], [3.175, 5.768, 21.011], [7.834, 2.243, 16.39], [1.496, 2.546, 20.264], [3.903, 9.731, 20.212], [0.563, 6.33, 17.172], [6.283, 0.732, 14.596], [7.862, 2.475, 17.886], [8.952, 7.095, 13.826], [3.219, 6.985, 16.115], [5.13, 5.446, 11.9], [5.016, 1.745, 17.026], [3.664, 4.103, 14.989], [2.413, 2.995, 15.142], [9.207, 2.662, 20.357], [4.848, 9.589, 17.622], [1.336, 2.974, 13.622], [4.659, 1.53, 19.669], [0.364, 7.591, 18.237], [7.658, 0.683, 15.533], [4.67, 7.112, 19.648], [0.789, 7.242, 20.128], [8.806, 6.198, 15.23], [9.5, 6.109, 12.581]]}, "structure_after_r2SCAN": {"cell_angstrom": [10.5, 10.5, 31.0], "elements": "Si O Si O O Si Si O Si O O O O Si O Si O O O O Si O Si O O Si Si Si O O O O Si O O Si O O O Si O O O Si O Si O O O O O O O Si Si O O O O O O O Si Si Si O Si O O Si O O Hf Hf Hf Hf Hf O O O Hf Hf O Hf Hf O O O O O O Hf O O O O O O Hf Hf O Hf O O O O O O Hf O O O Hf O Hf O Hf Hf O O O O O Hf O Hf O O O O O Hf Hf O Hf Hf O O O O O O O O O O O O O B Tc O Tc O O O O O O B Tc O O O O Tc O O O O Tc Tc O O O O", "tags": "11110010100100000000010111100001010100101010001010110011000111111111001122212222211122112112121211111212111212122212112122121212122112212111212211111111111111111111111111111111", "positions_angstrom": [[7.256, 4.781, 8.87], [4.902, 2.644, 11.604], [1.17, 1.748, 12.604], [0.965, 0.39, 13.512], [0.617, 8.298, 5.522], [5.634, 7.336, 8.202], [4.913, 4.14, 10.898], [6.863, 6.361, 8.652], [10.061, 10.101, 13.537], [8.092, 10.269, 7.598], [0.619, 5.64, 5.657], [4.982, 8.127, 9.467], [3.835, 1.949, 5.031], [0.667, 4.243, 6.487], [4.625, 6.351, 7.376], [8.202, 0.136, 6.003], [4.425, 3.103, 7.273], [7.179, 9.641, 5.191], [0.771, 4.534, 8.086], [8.822, 2.155, 8.232], [4.677, 1.736, 8.111], [6.074, 4.119, 9.76], [8.435, 2.931, 6.865], [2.694, 9.47, 9.61], [1.33, 3.462, 16.458], [4.025, 6.47, 12.53], [3.966, 1.419, 11.03], [1.352, 7.004, 6.117], [7.817, 1.752, 5.88], [5.42, 7.312, 5.03], [9.778, 3.491, 6.165], [0.337, 8.58, 9.802], [3.579, 0.453, 5.674], [2.031, 6.558, 10.093], [2.006, 3.444, 6.055], [4.003, 8.94, 10.491], [9.753, 10.49, 5.523], [1.272, 7.04, 7.751], [3.841, 7.903, 11.735], [5.799, 8.831, 5.596], [4.536, 10.381, 11.117], [2.869, 7.014, 5.569], [2.501, 1.529, 11.729], [7.788, 0.97, 8.646], [6.238, 1.427, 8.435], [0.658, 9.84, 6.019], [8.684, 4.317, 9.564], [2.009, 0.063, 5.465], [9.97, 6.309, 9.462], [0.725, 9.852, 7.628], [8.241, 0.693, 10.179], [9.52, 9.973, 12.017], [3.978, 0.544, 7.252], [3.627, 3.347, 5.877], [2.173, 5.16, 10.888], [0.435, 0.573, 9.881], [5.976, 8.555, 7.189], [4.214, 4.76, 5.278], [7.401, 4.099, 7.388], [2.609, 5.622, 12.388], [10.075, 8.64, 14.221], [3.816, 1.76, 9.459], [10.256, 4.729, 9.428], [0.797, 7.156, 9.263], [9.686, 0.673, 10.918], [7.396, 7.93, 13.504], [1.155, 9.814, 9.186], [0.764, 4.346, 10.668], [4.566, 9.791, 5.113], [4.319, 6.324, 5.773], [10.241, 1.932, 11.815], [3.417, 4.329, 10.265], [6.816, 4.46, 24.374], [9.404, 2.706, 25.473], [4.153, 9.709, 25.465], [2.655, 8.07, 20.516], [9.406, 9.706, 25.47], [8.257, 0.96, 25.898], [5.407, 6.207, 23.89], [2.686, 6.208, 24.085], [1.57, 4.46, 24.377], [5.344, 6.408, 21.518], [3.545, 3.179, 21.106], [-0.009, 2.71, 21.75], [9.403, 6.205, 25.472], [5.447, 4.462, 25.849], [9.163, 9.749, 20.166], [1.24, 4.404, 22.248], [0.197, 7.961, 25.839], [4.089, 7.997, 22.013], [7.026, 6.215, 20.239], [1.57, 7.96, 24.369], [4.068, 0.857, 22.108], [8.256, 4.46, 25.901], [0.802, 4.964, 19.784], [0.196, 4.455, 25.846], [9.19, 4.782, 21.652], [1.438, 9.826, 20.438], [4.195, 7.497, 17.69], [2.642, 0.959, 20.7], [7.082, 10.127, 16.165], [6.819, 7.954, 24.37], [6.643, 2.665, 20.416], [2.683, 2.711, 24.089], [9.289, 7.817, 21.854], [0.185, 9.023, 17.391], [5.412, 6.794, 16.258], [0.158, 2.702, 23.891], [5.29, 2.561, 21.845], [7.937, 6.205, 24.079], [6.598, 7.953, 22.132], [5.404, 2.717, 23.889], [6.82, 0.959, 24.371], [2.683, 9.71, 24.077], [10.446, 9.653, 21.761], [5.446, 0.961, 25.838], [7.972, 0.937, 20.477], [5.243, 9.686, 21.724], [8.257, 7.952, 25.898], [9.367, 0.923, 22.025], [7.932, 2.711, 24.084], [3.006, 7.963, 25.896], [6.143, 4.515, 22.066], [4.154, 2.711, 25.475], [1.379, 7.939, 22.28], [1.567, 0.959, 24.371], [6.646, 9.694, 20.224], [3.006, 0.958, 25.896], [7.81, 3.794, 18.255], [0.155, 9.71, 23.885], [5.447, 7.96, 25.842], [7.93, 8.097, 20.407], [7.774, 4.271, 20.255], [3.006, 4.462, 25.906], [4.155, 6.21, 25.475], [0.118, 6.172, 21.783], [5.406, 9.705, 23.882], [6.611, 0.899, 22.208], [1.348, 1.056, 22.261], [3.15, 4.315, 18.649], [0.162, 6.204, 23.892], [2.624, 0.745, 18.113], [0.197, 0.954, 25.845], [7.929, 9.706, 24.088], [2.861, 1.479, 15.344], [4.497, 6.728, 14.014], [9.031, 0.578, 14.404], [2.3, 7.819, 18.444], [9.114, 7.332, 18.794], [4.336, 6.787, 15.382], [4.316, 0.572, 18.115], [7.813, 1.338, 18.424], [2.369, 4.324, 20.133], [3.101, 5.743, 20.972], [7.74, 2.388, 16.304], [1.397, 2.566, 20.178], [3.85, 9.749, 20.123], [0.473, 6.34, 17.065], [6.302, 1.278, 14.164], [7.802, 2.529, 17.851], [8.853, 7.231, 13.964], [3.141, 7.003, 16.001], [5.134, 5.446, 11.841], [4.979, 1.509, 16.883], [3.648, 4.09, 15.097], [2.324, 3.06, 15.171], [9.14, 2.684, 20.297], [4.802, 9.433, 17.6], [1.359, 3.045, 13.572], [4.727, 1.464, 19.543], [0.299, 7.556, 18.189], [7.492, 0.971, 15.286], [4.608, 7.082, 19.628], [0.707, 7.263, 20.085], [8.646, 6.386, 15.389], [9.388, 6.184, 12.764]]}, "run_times": ["melt and quench of 2 cells with the learned potential PET-MAD, 64 runs (176 atoms): 3,810 to 7,221 s each on 4 vCPUs (AMD EPYC).", "r²SCAN relaxation, 127 runs (176 atoms): 197 to 989 s each on 16 vCPUs (AMD EPYC, Intel Xeon).", "HSE06 single point, 3 runs (176 atoms): 1,290 to 1,454 s each on 16 vCPUs (AMD EPYC, Intel Xeon)."]}